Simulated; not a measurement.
{"formula": "HfTi6Nb", "space_group": "Amm2", "property": "orbital make-up of the electronic states", "method": {"name": "r²SCAN, with Löwdin's projections of the states", "program": "our DFT code", "known_error": "In our tests on 61 crystals, our DFT code and VASP agreed within 0.05 eV on a centre and 1 point on a share nine times in ten, but another choice of orbitals often changes a share by 10 to 60% of itself, and typically moves a centre by 0.1 eV, or by 0.3 for an early metal's d and 0.7 for a metal's p."}, "notes": ["Our DFT code projects the states on free atoms' orbitals, made orthogonal by Löwdin's method, and our own script averages over energy, so counts and shares are approximate.", "A shell's centre is the mean energy of the middle 80% of its filled states, over all its element's atoms, and its marks are the means around their 10% and 90% points. Its count includes its share of the bonds, so a formally empty shell has one too.", "Energies are from the Fermi level, and states are counted down to −17 eV. A shell may have gaps between its marks, so its centre is a mean and needn't be a level. Weight in a distant band can pull a mark far out, and the centre too.", "Densities of states are of both spins, and are converged to about 5%, except beside narrow peaks and in dips. Those at the Fermi level are averaged over about 0.1 eV, so beside a steep edge they take in its tail.", "The rest of the states lies in shells that aren't named, such as most elements' outer s, or in no orbital, as between the atoms. Most metals' empty p shells aren't projected on, so their neighbours' counts and shares take in part of that weight.", "These states are calculated without spin–orbit coupling, which would split Hf 5d.", "The remaining notes are on the crystal's structure and ground state.", "A non-collinear magnetic order, of which none was calculated, may be lower.", "r²SCAN can give a metal moments that are too large, or that the real one lacks, and can choose the wrong order."], "structure": {"cell": {"a": 4.499, "b": 7.16, "c": 8.959}, "sites": [["Hf", "2a", 0, 0, 0], ["Ti", "2b", 0.5, 0, 0.2222], ["Ti", "2b", 0.5, 0, 0.7698], ["Ti", "4d", 0, 0.2168, 0.2763], ["Ti", "4e", 0.5, 0.216, 0.4992], ["Nb", "2a", 0, 0, 0.5557]], "relaxed_in": "r²SCAN", "starting_structure": "a calculated one from the Alexandria database"}, "values": {"filled_shells": {"Hf 5d": {"electrons_per_atom": 3.3, "centre_eV": -1.55, "lower_mark_eV": -2.9, "upper_mark_eV": -0.4}, "Ti 3d": {"electrons_per_atom": 2.9, "centre_eV": -1.25, "lower_mark_eV": -2.6, "upper_mark_eV": -0.3}, "Nb 4d": {"electrons_per_atom": 4.6, "centre_eV": -1.6, "lower_mark_eV": -2.9, "upper_mark_eV": -0.4}}, "states_at_the_fermi_level_per_eV_per_atom": 1.0, "mean_states_per_eV_per_atom_in_ranges_from_the_fermi_level": {"−1.5 to 0 eV": 1.34, "−0.3 to 0 eV": 1.25, "0 to 0.3 eV": 1.1, "0 to 1.5 eV": 1.34}, "shares_at_the_fermi_level_percent": {"Ti 3d": 69, "Hf 5d": 9, "Nb 4d": 8, "the rest": 13}, "states_at_the_fermi_level_per_eV_per_atom_of_its_element": {"Hf 5d": 0.76, "Ti 3d": 0.93, "Nb 4d": 0.66}}, "ground_state": {"method": "r²SCAN", "program": "our DFT code", "energy_above_hull_meV_per_atom": 80, "magnetic_order": "antiferromagnetic"}, "notes_on_the_results": {"notes": ["Within 1.5 eV of the Fermi level the density of states, per eV and atom and averaged over about 0.1 eV, is highest (1.78) at +0.50 eV. Within 1.5 eV of the Fermi level it is lowest (0.97) at +0.05 eV."]}, "run_times": {"this_property": ["Our DFT code, r²SCAN single point with density of states (16 atoms, 160 k-points, 1,080-point k-mesh for the density of states, spin-polarised): 3.5 min on 16 vCPUs (AMD EPYC)."]}}